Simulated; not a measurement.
{"formula": "CaMg30VO32", "space_group": "P4/mmm", "property": "lattice thermal conductivity", "of": {"temperature_K": 300}, "method": {"name": "the phonons' Boltzmann equation with three-phonon, four-phonon and isotope scattering but none by spins, and wave-like tunnelling between branches, on forces from r²SCAN+U", "program": "The DFT code, phono3py 4.13 and FourPhonon 1.3, with our own scripts for the force constants", "known_error": "In our test of r²SCAN near 300 K on 44 crystals that are bonded in three dimensions, it lay typically 13% above single crystals' measured values and 50% above polycrystals', and one in ten was off by a factor of 2. None of those was a metal or a magnet, or held hydrogen."}, "notes": ["Ca and Mg are ordered here on sites with like surroundings, over which a real sample may mix them at random. The conductivity is the ordered model's. Scattering by disorder is left out, so the disordered alloy's may be several times lower, above all where it mixes unlike masses.", "The conductivity is a mean over directions, for the perfect lattice as it is at 0 K, whether or not that survives to this temperature.", "The force constants were fitted to the forces in 22 randomly displaced supercells, with Born charges found by perturbation theory with PBEsol+U, on the crystal as relaxed in that, with a U of 2.4 eV on V.", "The forces are those of the ferromagnetic state that was calculated, at 0 K. Heat that the spins carry is left out, and so is their scattering of phonons. That scattering would lower the lattice's part, above all where the spins are disordered. In our test at 300 K, MnF₂, MnO and MnTe, and NiO and Fe₂O₃ with a U, came out at 0.7 to 1.4 times their measured conductivities, but Cr₂O₃ at 3.4 times.", "The strongest bonds set the cubic forces' share, which says little of a loosely held atom.", "The carriers' medians are weighted by the heat that each mode carries, and that of the free path needn't be the product of the other two. These medians follow whichever modes still carry the heat, so more scattering can raise them.", "Branches are counted from the lowest at each wavevector.", "The phonons' mesh has 125 wavevectors, and a listed mode's share of the heat is that of all its equivalent wavevectors together. The modes nearest Γ also stand for the longer waves that the mesh misses, so their shares, and those of the lowest frequencies, depend on the mesh.", "Tunnelling between branches is in the conductivity, and is left out of the shares of the heat and of the medians.", "This cell is nearly made up of copies of a smaller one, whose branches it folds together, so tunnelling's share isn't settled. In our test, on structures that a learned potential relaxed and with its forces, practically pure MgO, Si and AlN in cells of 16 to 64 atoms got 11 to 25% less conductivity than in their own cells, and up to 22% of it counted as tunnelling, against under 1%.", "An element's sites are numbered in the order in which the structure lists them.", "The heat capacity and the diffusivity too are the vibrations' alone.", "Wavevectors q are in the reciprocal axes of the conventional cell.", "The remaining notes are on the crystal's structure and ground state.", "In our tests on oxides, the gap in r²SCAN with a U missed measured ones by 0.5 eV on average, and was about as often too wide as too narrow.", "r²SCAN+U can choose the wrong magnetic order, or give one to a crystal that really has none."], "caution": "The crystal's structure or ground state is in some doubt; see the notes after the results.", "structure": {"cell": {"a": 8.466, "c": 8.464}, "sites": [["Ca", "1a", 0, 0, 0], ["Mg", "1b", 0, 0, 0.5], ["Mg", "1d", 0.5, 0.5, 0.5], ["Mg", "2e", 0, 0.5, 0.5], ["Mg", "2f", 0, 0.5, 0], ["Mg", "4j", 0.2526, 0.2526, 0], ["Mg", "4k", 0.2503, 0.2503, 0.5], ["Mg", "8s", 0.2531, 0, 0.253], ["Mg", "8t", 0.2498, 0.5, 0.2507], ["V", "1c", 0.5, 0.5, 0], ["O", "2g", 0, 0, 0.2627], ["O", "2h", 0.5, 0.5, 0.2546], ["O", "4i", 0, 0.5, 0.2527], ["O", "4l", 0.2623, 0, 0], ["O", "4m", 0.252, 0, 0.5], ["O", "4n", 0.2473, 0.5, 0], ["O", "4o", 0.2502, 0.5, 0.5], ["O", "8r", 0.2501, 0.2501, 0.2498]], "relaxed_in": "r²SCAN+U (U = 1 eV on V)", "starting_structure": "a calculated one from the Materials Project"}, "values": {"conductivity_W_per_m_K": 30, "conductivity_by_axis_W_per_m_K": {"a": 30, "b": 30, "c": 30}, "isotopically_pure_conductivity_W_per_m_K": 31, "conductivity_in_100_nm_grains_W_per_m_K": 13, "frequency_below_which_heat_is_carried_in_100_nm_grains_cm-1": {"50%": 170, "90%": 342}, "percent_of_heat_by_the_lowest_three_branches_in_100_nm_grains": 40, "lattice_thermal_diffusivity_mm2_per_s": 9.1, "isochoric_heat_capacity_MJ_per_m3_K": 3.25, "heat_carriers": {"median_free_path_nm": 170, "median_speed_km_per_s": 6.1, "median_lifetime_ps": 29, "percent_of_heat_capacity_that_carries_half_the_heat": 0.29}, "frequency_below_which_heat_is_carried_cm-1": {"50%": 97, "90%": 244}, "percent_of_heat_by_frequency_cm-1": {"0 to 50": 29, "50 to 100": 23, "100 to 150": 20, "150 to 200": 10, "200 to 250": 8, "250 to 300": 3, "300 to 350": 3, "over 350": 4}, "percent_of_heat_by_branch": {"1": 20, "2": 41, "3": 9, "4": 5, "5": 4, "6": 1, "7 to 192": 20}, "modes_that_carry_the_most_heat": [{"branch": 1, "at": "q = (1/5, 0, 0)", "equivalent_wavevectors": 4, "frequency_cm-1": 49, "speed_km_per_s": 6.2, "lifetime_ps": 170, "percent_of_heat": 9.6}, {"branch": 2, "at": "q = (1/5, 0, 0)", "equivalent_wavevectors": 4, "frequency_cm-1": 50, "speed_km_per_s": 6.2, "lifetime_ps": 170, "percent_of_heat": 9.6}, {"branch": 2, "at": "q = (1/5, 0, 1/5)", "equivalent_wavevectors": 8, "frequency_cm-1": 70, "speed_km_per_s": 6.3, "lifetime_ps": 94, "percent_of_heat": 9.4}, {"branch": 2, "at": "q = (0, 0, 1/5)", "equivalent_wavevectors": 2, "frequency_cm-1": 50, "speed_km_per_s": 6.2, "lifetime_ps": 160, "percent_of_heat": 4.8}, {"branch": 1, "at": "q = (0, 0, 1/5)", "equivalent_wavevectors": 2, "frequency_cm-1": 50, "speed_km_per_s": 6.2, "lifetime_ps": 160, "percent_of_heat": 4.8}, {"branch": 2, "at": "q = (1/5, 1/5, 0)", "equivalent_wavevectors": 4, "frequency_cm-1": 70, "speed_km_per_s": 6.3, "lifetime_ps": 92, "percent_of_heat": 4.7}, {"branch": 3, "at": "q = (1/5, 0, 1/5)", "equivalent_wavevectors": 8, "frequency_cm-1": 107, "speed_km_per_s": 9.3, "lifetime_ps": 10, "percent_of_heat": 2.3}, {"branch": 3, "at": "q = (1/5, 1/5, 1/5)", "equivalent_wavevectors": 8, "frequency_cm-1": 134, "speed_km_per_s": 9.6, "lifetime_ps": 11, "percent_of_heat": 2.2}], "heat_capacity_weighted_anharmonic_linewidth_percent_of_frequency": 0.81, "cubic_forces_at_classical_thermal_displacements_percent_of_harmonic": 12, "four_phonon_percent_of_heat_carrying_phonons_scattering": 3, "tunnelling_percent_of_conductivity": null}, "ground_state": {"method": "r²SCAN+U", "program": "dft", "energy_above_hull_meV_per_atom": 20, "magnetic_order": "ferromagnetic", "kind_of_order_is_decided_in_this_method": false}, "notes_on_the_results": {"notes": ["The conductivity would be 4% higher without four-phonon scattering, and unchanged in the relaxation-time approximation.", "Our own correction for the longest sound waves, which phono3py's mesh samples poorly, gives 18% of the conductivity.", "The grains' walls are taken to scatter every phonon. The conductivity in grains includes 2.8 W/(m K) of tunnelling, which was calculated again with the walls' scattering added to the modes' widths.", "Tunnelling isn't calculated again for the mean values without four-phonon scattering and with one isotope of each element, but is held at 2.8 W/(m K).", "By the fitted force constants, the lowest optical mode at Γ is 197 cm⁻¹, moving the atoms mostly along c, with 36% of its kinetic energy on Mg (15% on Mg7 and 11% on Mg8), 23% on O, 21% on Ca and 19% on V; and the lowest mode of the waves that double the cell, at X, is 118 cm⁻¹, moving the atoms mostly perpendicular to c, with 55% of its kinetic energy on Mg (22% on Mg8) and 36% on O. A mode can be low because its atoms are heavy, so these shares needn't show which atom is held most loosely.", "A separate calculation of its harmonic spectrum, by frozen waves, found no imaginary mode at its own wavevectors.", "The remaining notes are on the crystal's structure and ground state.", "The lowest calculated mixture of competing phases rests on the fitted energy of V, with which that metal's compounds are usually off by 0.1 eV for each of its atoms, and seldom by over 0.3. Alloys and other metal-rich compounds of V are left out in r²SCAN+U, and one of them might lower the mixture.", "The magnetic order is undecided, since the lowest states are too close to rank with confidence. The spins lie 8.5 Å or more apart and hardly couple, so they would be paramagnetic at all but the lowest temperatures."]}, "run_times": {"this_property": ["Drawing of randomly displaced supercells: 8 s on 4 vCPUs (Intel Xeon).", "r²SCAN+U single point, 26 runs (spin-polarised): from 33 s (192 atoms, 2 k-points) to 3.7 min (320 atoms, 4 k-points) on 16 vCPUs, summing to 32 min.", "PBEsol+U single point, 2 runs (64 atoms, spin-polarised): 11 s (3×3×3 k-mesh) and 33 s (5×5×5 k-mesh) on 16 vCPUs (AMD EPYC).", "PBEsol+U relaxation (64 atoms, 3×3×3 k-mesh, spin-polarised, 5 steps): 22 s on 16 vCPUs (AMD EPYC).", "PBEsol+U single point with band energies, 2 runs (64 atoms, 5×5×5 k-mesh, spin-polarised): 43 s (bands at 24 k-points) and 59 s (bands at 52 k-points) on 16 vCPUs (AMD EPYC).", "PBEsol+U DFPT permittivity and Born charges with their ground state (64 atoms, 36 k-points, further k-points of its own for the field's response, spin-polarised): 1.8 min on 16 vCPUs (AMD EPYC).", "phono3py and FourPhonon, phonon Boltzmann transport with three-phonon scattering and randomly sampled four-phonon processes, after a fit of force constants to given forces (64 atoms, 125 three-phonon q-points): 19 min on 16 vCPUs (AMD EPYC).", "Together these used 15 vCPU-hours."]}}